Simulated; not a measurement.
{"formula": "Sc3RhAl3Sn2", "space_group": "P-62m", "property": "plasma frequency and Fermi velocity", "method": {"name": "r²SCAN", "program": "The DFT code and BoltzTraP2 26.3.1", "known_error": "In our tests on 28 metals, its plasma frequencies missed the measured ones by 13% in the median and were mostly too high, most of all in the magnets Fe and FeSn, at 1.7 and 2.6 times the measured."}, "notes": ["BoltzTraP2 interpolated the bands from 126 irreducible k-points. The sums over the Fermi surface are at 300 K, without spin–orbit coupling. The plasma frequency is Drude's, unscreened. All electrons are taken to have one mean free path λ, which isn't calculated. Correlations that make electrons heavier are left out."], "values": {"plasma_frequency_eV": 2.89, "rms_fermi_velocity_1e5_m_per_s": 4.54, "resistivity_times_mean_free_path_1e-16_ohm_m2": 27.4, "lowest_plasma_frequency_eV": 2.88, "highest_plasma_frequency_eV": 2.92, "resistivity_times_mean_free_path_along_best_axis_1e-16_ohm_m2": 24.3, "resistivity_times_mean_free_path_along_worst_axis_1e-16_ohm_m2": 29.3}, "structure": {"cell": {"a": 6.972, "c": 4.158}, "sites": [["Sc", "3f", 0.3942, 0, 0], ["Rh", "1a", 0, 0, 0], ["Al", "3g", 0.775, 0, 0.5], ["Sn", "2d", "1/3", "2/3", 0.5]], "relaxed_in": "r²SCAN", "starting_structure": "a calculated one from the Open Quantum Materials Database"}, "ground_state": {"method": "r²SCAN", "program": "dft", "energy_above_hull_meV_per_atom": 35, "magnetic_order": "none"}, "notes_on_the_results": {"notes": ["The plasma frequency is 2.88 eV in the ab plane and 2.92 along c, with a root mean square of 2.89. On their own k-mesh, these sums have 0.30 states per eV and atom at the Fermi level.", "The resistivity times λ is 29.3 × 10⁻¹⁶ Ω m² in the ab plane and 24.3 along c, with a harmonic mean of 27.4."]}, "run_times": {"this_property": ["r²SCAN single point with band energies (9 atoms, 360 k-points, bands at 48 k-points): 30 s on 4 vCPUs (Intel Xeon).", "r²SCAN single point with band energies, 2 runs (9 atoms, 360 k-points): 10 s (bands at 126 k-points) and 24 s (bands at 320 k-points) on 16 vCPUs (Intel Xeon).", "BoltzTraP2, band interpolation and Boltzmann transport, 2 runs (9 atoms, 6 bands): 4 s (48 irreducible k-points) and 4 s (126 irreducible k-points) on 4 vCPUs (AMD EPYC).", "Together these used 12 vCPU-minutes."]}}